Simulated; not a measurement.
{"formula": "C10H18N2O7Zn", "space_group": "P-1", "property": "band gap under pressure", "method": {"name": "r²SCAN+rVV10, from cells of slightly less and more volume with the shape and atoms relaxed, at 0 K", "program": "dft", "known_error": "In our tests of r²SCAN on nine mostly stiff crystals without moments, the gap's dE/d ln V was on average 1.0 eV from the measured one and its dE/dP 7 meV per GPa, though a soft crystal's error per GPa can be many times that."}, "notes": ["Its molecules, chains or layers are only weakly bound to one another, so the modulus, and any slope per GPa, is rough.", "The remaining notes are on the crystal's structure and ground state.", "The gap in r²SCAN+rVV10 is typically 20 to 30% too narrow, by our tests."], "values": {"gap_slope_with_pressure_meV_per_GPa": -68.6, "gap_slope_with_log_volume_eV": 1.31, "least_direct_gap_slope_with_log_volume_eV": 1.22, "hydrostatic_bulk_modulus_GPa": 19.1}, "structure": {"cell": {"a": 5.405, "b": 10.226, "c": 12.059, "alpha": 82.73, "beta": 87.42, "gamma": 89.81}, "sites": [["N", "2i", 0.0771, 0.0348, 0.1452], ["N", "2i", 0.2491, 0.9859, 0.606], ["H", "2i", 0.0558, 0.1479, -0.0115], ["H", "2i", 0.0125, 0.3641, 0.469], ["H", "2i", 0.0302, 0.3452, 0.3411], ["H", "2i", 0.0525, 0.6821, 0.347], ["H", "2i", 0.0454, 0.5714, 0.0454], ["H", "2i", 0.104, 0.0959, 0.4012], ["H", "2i", 0.0971, 0.9219, 0.4068], ["H", "2i", 0.1654, 0.9503, 0.1759], ["H", "2i", 0.1841, 0.1088, 0.1674], ["H", "2i", 0.164, 0.5451, 0.3939], ["H", "2i", 0.1889, 0.4771, 0.7436], ["H", "2i", 0.2808, 0.0229, 0.9926], ["H", "2i", 0.2303, 0.3488, 0.0945], ["H", "2i", 0.2506, 0.7669, 0.1001], ["H", "2i", 0.3427, 0.0709, 0.5746], ["H", "2i", 0.3397, 0.9079, 0.5764], ["H", "2i", 0.378, 0.2826, 0.4564], ["H", "2i", 0.3953, 0.721, 0.4653], ["Zn", "2i", 0.2563, 0.9642, 0.7725], ["C", "2i", 0.0023, 0.0066, 0.4364], ["C", "2i", 0.0925, 0.0454, 0.0216], ["C", "2i", 0.2137, 0.5597, 0.0909], ["C", "2i", 0.3155, 0.4359, 0.1186], ["C", "2i", 0.3434, 0.2217, 0.7846], ["C", "2i", 0.3269, 0.6699, 0.122], ["C", "2i", 0.3507, 0.7098, 0.7979], ["C", "2i", 0.3565, 0.4667, 0.7898], ["C", "2i", 0.4592, 0.3424, 0.8172], ["C", "2i", 0.4676, 0.5778, 0.8224], ["O", "2i", 0.1245, 0.3743, 0.4013], ["O", "2i", 0.1368, 0.2259, 0.7421], ["O", "2i", 0.1439, 0.7217, 0.7554], ["O", "2i", 0.154, 0.6383, 0.4063], ["O", "2i", 0.464, 0.1136, 0.8062], ["O", "2i", 0.4675, 0.8101, 0.8244], ["O", "2i", 0.4998, 0.2242, 0.4951]], "relaxed_in": "r²SCAN+rVV10", "starting_structure": "a measured one from the Crystallography Open Database"}, "ground_state": {"method": "r²SCAN+rVV10", "program": "dft", "energy_above_hull_meV_per_atom": 93, "band_gap_eV": 3.91, "magnetic_order": "none"}, "notes_on_the_results": {"notes": ["With 2% less and more volume (steps of 0.02 in ln V), and the shape and atoms relaxed, the pressure changes by +0.41 and −0.35 GPa, which is a bulk modulus of 19.1 GPa. Each 1% of volume changes a by 0.52%, b by 0.06% and c by 0.32%, and the angles too.", "The r²SCAN+rVV10 gap changes by −28 meV when squeezed and by +24 meV when stretched, so dE/d ln V is 1.31 eV and dE/dP is −68.6 meV per GPa.", "The least direct gap changes by −24 meV when squeezed and by +24 meV when stretched, so its dE/d ln V is 1.22 eV and its dE/dP is −63.8 meV per GPa.", "The remaining notes are on the crystal's structure and ground state.", "Its volume ends 6% smaller than in the measured structure from which it began. The calculation leaves out thermal and zero-point expansion."]}, "run_times": {"this_property": ["r²SCAN+rVV10 relaxation in a fixed cell, 11 runs (76 atoms, 64 k-points): from 37 s (1 step) to 1.9 min (9 steps) on 16 vCPUs (AMD EPYC), summing to 15 min.", "r²SCAN+rVV10 single point with band energies, 3 runs (76 atoms, 16 k-points, bands at 49 k-points): 23 to 29 s each on 16 vCPUs (AMD EPYC), summing to 77 s.", "Together these used 4.5 vCPU-hours."]}}